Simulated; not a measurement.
{"material": "Mo₂B on InAlAs₂(001)", "family": "metallic compounds on III–V and II–VI semiconductors", "design": {"semiconductor": "InAlAs2", "face": "(001)", "contact": "Mo2B"}, "name": "Mo₂B on InAlAs₂(001)", "semiconductor": "InAlAs2", "semiconductor_face": "(001)", "contact": "Mo2B", "contact_structure": "relaxed from COD 1511240", "contact_space_group": "I4/mcm", "spin": "none, so any magnetic order is left out", "terminating_element": null, "segregated_element": null, "method": "Periodic cells of alternating semiconductor and contact, each with two interfaces and its own orientation of the contact, which takes the strain. The learned potential PET-MAD chose each cell's endings and arrangement. Our DFT code then relaxed all but the semiconductor's middle in r²SCAN (with that build's own PAW datasets, at 480 eV). That build's own runs of the bulk crystals set its energies and levels against tables of the crystals' lattices, energies of formation and HSE06 band edges. Those tables and the comparison with measurements were made beforehand, with older builds of our DFT code. A barrier joins r²SCAN's Fermi level to the bulk's HSE06 band edges through the electrostatic potential in that middle, with spin–orbit coupling in the valence edge. It and the interface energy are means of the cell's two interfaces. The interface energy is against the bulk semiconductor and the strained contact, whose strain energy is the learned potential's, at the chemical potentials given, which are in the middle of any range that is left free, and against the pure element for any added atoms. That with no reservoir has each cell at the potentials that favour it least, of those that the two crystals allow with the difference between the two mixed elements held as given. A relaxation has settled once its forces are under 0.12 eV/Å and the next step promises under 0.03 eV, or once they are under 0.35 eV/Å and two steps have gained under 0.03 eV.", "check_against_measurements": {"summary": "This method failed its comparison with measurements on such contacts. Against 47 published barriers of cleanly laid contacts on III–V crystals, nearly all pure metals and two on an antimony-covered face, it was 0.30 eV off (root mean square), and 0.19 eV too low on average. The difference between two contacts on one crystal was 0.22 eV off, which is worse than the 0.17 eV of predicting none, though the difference between two semiconductors under one metal did beat that. These compounds, the ordered alloys and interface energies are unchecked. So these values are this method's, and aren't known to be a real contact's.", "properties": {}}, "notes": ["with one cell, the barrier is that of the arrangement found, and another search could give a different one", "arsenic's chemical potential is against its layers as r²SCAN relaxed them, which lie much further apart than in grey arsenic", "every interface is clean and at 0 K; the search lets the outer 3 to 4 Å of each crystal mix, which for a reactive metal can take up most or all of the contact, as that may be only 11 Å thick", "the search is short and can miss the lowest arrangement, and the barriers have no image lowering or band bending", "the k-mesh is shifted to leave out the zone's centre, so states at a band's very edge aren't sampled; a negative barrier means that the Fermi level lies in the band, and its size is rough", "VASP supplied the band edges' small steps from the k-mesh to the true extrema, and the spin–orbit shift", "the two mixed elements' chemical potentials differ as the energies of formation of InAs and AlAs do, or as nearly as the contact allows", "InAlAs₂ is an ordered crystal, which stands for the alloy with equal parts"], "caution": "Some of these results are doubtful; see the notes after them.", "electron_barrier_eV": 0.77, "hole_barrier_eV": 0.59, "hse06_band_gap_eV": 1.36, "interface_energy_J_per_m2": 1.76, "interface_energy_with_no_reservoir_J_per_m2": 2.03, "values_are": "means over the cells", "cells_without_a_result": 0, "barrier_standard_error_eV": 0.14, "barrier_standard_error_is": "from the 0.14 eV by which such a contact's cells usually scatter", "chemical_potentials_against_the_elements_eV": {"In": -0.37, "Al": -0.85, "As": -0.37, "Mo": -0.25, "B": -0.49}, "cells": [{"contact_face": "(211)", "contact_strains_percent": [2.7, 1.4], "area_angstrom2": 69.1, "formula": "Al17As37B21In17Mo47", "electron_barrier_eV": 0.77, "hole_barrier_eV": 0.59, "interface_energy_J_per_m2": 1.76, "rough_electron_barriers_at_the_semiconductors_upper_and_lower_faces_from_the_field_in_its_middle_eV": [0.65, 0.88], "k_mesh": [4, 4, 1], "largest_force_eV_per_angstrom": 0.066, "relaxation_settled": true, "thickest_mixed_layer_angstrom": 0.0, "contact_atoms": 68, "contact_atoms_over_3.6_angstrom_from_the_semiconductors": 41, "structure_from_the_learned_potential": {"lattice_angstrom": [[-8.311, -0.0, 0.0], [-4.156, -8.311, 0.0], [5.951, 3.756, 37.97]], "species": ["Mo", "Mo", "Mo", "Mo", "Mo", "Mo", "Mo", "Mo", "B", "B", "B", "B", "Mo", "Mo", "Mo", "Mo", "Mo", "Mo", "Mo", "As", "B", "As", "As", "As", "As", "In", "In", "In", "In", "As", "As", "As", "In", "Al", "Al", "Al", "Al", "As", "As", "As", "As", "As", "In", "In", "In", "In", "As", "As", "As", "As", "Al", "Al", "Al", "Al", "As", "As", "As", "As", "In", "In", "In", "In", "As", "As", "As", "As", "Al", "Al", "Al", "Al", "As", "As", "As", "As", "In", "In", "In", "In", "As", "As", "As", "As", "Al", "Al", "Al", "Al", "As", "As", "Al", "As", "As", "Mo", "Mo", "Mo", "Mo", "Mo", "Mo", "Mo", "Mo", "B", "B", "B", "B", "Mo", "Mo", "Mo", "Mo", "Mo", "Mo", "Mo", "Mo", "B", "B", "B", "B", "Mo", "Mo", "Mo", "Mo", "Mo", "Mo", "Mo", "Mo", "B", "B", "B", "B", "Mo", "Mo", "Mo", "Mo", "Mo", "Mo", "Mo", "Mo", "B", "B", "B", "B"], "cartesian_positions_angstrom": [[-4.087, -0.725, -16.429], [-10.276, -4.833, -16.413], [-7.499, -6.06, -16.018], [-9.582, -1.863, -15.982], [-6.837, -2.026, -15.944], [-4.744, -6.211, -15.954], [-10.232, -7.41, -15.659], [-4.002, -3.275, -15.512], [-8.38, -3.865, -15.35], [-6.357, -7.996, -15.364], [-8.019, -7.723, -14.578], [-10.058, -3.578, -14.48], [-6.225, -4.304, -14.188], [-12.498, -8.214, -14.148], [-8.912, -5.574, -13.793], [-5.672, -1.264, -13.771], [-2.758, -1.336, -13.867], [-11.559, -5.464, -13.798], [-8.275, -2.568, -13.432], [-5.34, -6.348, -12.867], [-10.415, -7.402, -13.414], [-4.285, -3.213, -12.856], [-8.373, -7.784, -12.49], [-7.475, -4.42, -11.945], [-9.537, -0.916, -11.923], [-6.817, -1.278, -11.071], [-10.244, -4.173, -11.552], [-10.495, -6.853, -10.078], [-6.212, -6.25, -10.258], [-4.215, -6.183, -8.532], [-8.308, -6.306, -8.634], [-4.496, -2.037, -8.743], [-2.078, -2.211, -9.545], [-8.248, -4.17, -7.29], [-4.182, -4.03, -7.281], [-8.326, -8.387, -7.268], [-0.01, 0.011, -7.208], [-8.015, -2.038, -8.592], [-10.368, -4.14, -5.956], [-6.218, -4.165, -5.885], [-10.386, -8.295, -5.885], [-6.256, -8.328, -5.897], [-10.389, -6.233, -4.298], [-6.233, -6.233, -4.298], [-6.233, -2.078, -4.298], [-2.078, -2.078, -4.298], [-8.311, -6.233, -2.695], [-4.156, -6.233, -2.695], [-4.156, -2.078, -2.695], [-8.311, -2.078, -2.695], [-8.311, -4.156, -1.348], [-4.156, -4.156, -1.348], [-8.311, -8.311, -1.348], [0.0, 0.0, -1.348], [-10.389, -4.156, 0.0], [-6.233, -4.156, 0.0], [-10.389, -8.311, 0.0], [-6.233, -8.311, 0.0], [-10.389, -6.233, 1.603], [-6.233, -6.233, 1.603], [-6.233, -2.078, 1.603], [-2.078, -2.078, 1.603], [-8.311, -6.233, 3.206], [-4.156, -6.233, 3.206], [-4.156, -2.078, 3.206], [-8.311, -2.078, 3.206], [-8.311, -4.156, 4.554], [-4.156, -4.156, 4.554], [-8.311, -8.311, 4.554], [0.0, 0.0, 4.554], [-10.379, -4.151, 5.957], [-6.24, -4.184, 5.894], [-10.382, -8.302, 5.912], [-6.244, -8.319, 5.87], [-6.348, -6.273, 7.485], [-6.235, -2.104, 7.474], [-1.921, -2.013, 7.527], [-10.436, -6.25, 7.568], [-4.094, -2.085, 8.993], [-4.294, -6.5, 9.057], [-8.328, -6.092, 9.212], [-8.209, -2.009, 9.213], [-4.138, -4.275, 10.051], [-8.328, -4.081, 10.666], [-7.8, -0.063, 10.774], [-4.97, -1.196, 11.181], [-6.025, -3.507, 11.471], [-11.04, -5.74, 11.567], [-8.21, -6.84, 11.586], [-1.808, -2.582, 11.898], [-5.823, -7.24, 12.279], [-10.255, -7.846, 12.874], [-3.866, -3.728, 12.919], [-9.453, -4.903, 13.302], [-6.807, -5.022, 13.311], [-3.316, -0.787, 13.3], [-8.755, -0.88, 13.352], [-5.991, -2.132, 13.732], [-3.915, -6.231, 13.839], [-8.375, -6.874, 13.978], [-2.022, -2.723, 14.028], [-3.823, -2.456, 14.837], [-10.042, -6.594, 14.838], [-6.169, -7.191, 15.0], [-8.19, -3.023, 15.036], [-5.446, -4.26, 15.445], [-7.49, -0.103, 15.451], [-4.749, -0.28, 15.449], [-2.667, -4.409, 15.504], [-1.947, -1.436, 15.898], [-8.192, -5.599, 15.914], [-6.325, -2.061, 16.092], [-4.298, -6.225, 16.132], [-8.071, -1.781, 17.002], [-6.0, -5.947, 16.993], [-4.159, -2.396, 17.219], [-10.397, -6.55, 17.227], [-6.928, -3.751, 17.638], [-4.862, -7.916, 17.646], [-7.585, -7.744, 17.638], [-9.651, -3.581, 17.647], [-6.193, -0.809, 18.076], [-4.122, -4.967, 18.071], [-8.53, -5.566, 18.285], [-2.29, -1.403, 18.278], [-10.245, -5.287, 19.171], [-4.011, -1.13, 19.174], [-6.346, -5.892, 19.389], [-8.412, -1.732, 19.395], [-9.105, -7.261, 19.82], [-2.87, -3.101, 19.8], [-5.632, -2.943, 19.832], [-11.836, -7.114, 19.829], [-8.376, -4.303, 20.243], [-2.132, -0.136, 20.233], [-6.526, -0.759, 20.476], [-4.467, -4.94, 20.429], [-8.264, -0.484, 21.394], [-6.21, -4.636, 21.394]]}, "structure_relaxed_in_r2scan": {"lattice_angstrom": [[-8.311, 0.0, 0.0], [-4.156, -8.311, 0.0], [5.908, 3.773, 37.984]], "species": ["Mo", "Mo", "Mo", "Mo", "Mo", "Mo", "Mo", "Mo", "B", "B", "B", "B", "Mo", "Mo", "Mo", "Mo", "Mo", "Mo", "Mo", "As", "B", "As", "As", "As", "As", "In", "In", "In", "In", "As", "As", "As", "In", "Al", "Al", "Al", "Al", "As", "As", "As", "As", "As", "In", "In", "In", "In", "As", "As", "As", "As", "Al", "Al", "Al", "Al", "As", "As", "As", "As", "In", "In", "In", "In", "As", "As", "As", "As", "Al", "Al", "Al", "Al", "As", "As", "As", "As", "In", "In", "In", "In", "As", "As", "As", "As", "Al", "Al", "Al", "Al", "As", "As", "Al", "As", "As", "Mo", "Mo", "Mo", "Mo", "Mo", "Mo", "Mo", "Mo", "B", "B", "B", "B", "Mo", "Mo", "Mo", "Mo", "Mo", "Mo", "Mo", "Mo", "B", "B", "B", "B", "Mo", "Mo", "Mo", "Mo", "Mo", "Mo", "Mo", "Mo", "B", "B", "B", "B", "Mo", "Mo", "Mo", "Mo", "Mo", "Mo", "Mo", "Mo", "B", "B", "B", "B"], "cartesian_positions_angstrom": [[-4.025, -0.706, -16.444], [-10.245, -4.821, -16.441], [-7.432, -6.06, -16.024], [-9.519, -1.87, -15.999], [-6.764, -2.044, -15.989], [-4.674, -6.221, -15.976], [-10.172, -7.431, -15.694], [-3.964, -3.303, -15.54], [-8.36, -3.873, -15.371], [-6.283, -7.983, -15.385], [-7.95, -7.7, -14.58], [-10.031, -3.586, -14.521], [-6.237, -4.329, -14.239], [-12.455, -8.251, -14.221], [-8.912, -5.584, -13.814], [-5.732, -1.32, -13.748], [-2.747, -1.351, -13.937], [-11.55, -5.512, -13.826], [-8.222, -2.572, -13.479], [-5.268, -6.39, -12.772], [-10.372, -7.463, -13.486], [-4.266, -3.228, -12.896], [-8.368, -7.832, -12.504], [-7.424, -4.45, -11.986], [-9.53, -0.952, -11.978], [-6.73, -1.369, -10.96], [-10.222, -4.199, -11.566], [-10.538, -6.893, -10.153], [-6.266, -6.281, -10.186], [-4.214, -6.19, -8.54], [-8.392, -6.285, -8.621], [-4.529, -2.019, -8.743], [-2.114, -2.233, -9.578], [-8.277, -4.16, -7.276], [-4.211, -4.04, -7.289], [-8.364, -8.363, -7.26], [-0.032, 0.014, -7.2], [-8.053, -2.031, -8.576], [-10.4, -4.139, -5.949], [-6.238, -4.162, -5.879], [-10.412, -8.293, -5.867], [-6.283, -8.324, -5.895], [-10.389, -6.233, -4.298], [-6.233, -6.233, -4.298], [-6.233, -2.078, -4.298], [-2.078, -2.078, -4.298], [-8.311, -6.233, -2.695], [-4.156, -6.233, -2.695], [-4.156, -2.078, -2.695], [-8.311, -2.078, -2.695], [-8.311, -4.156, -1.348], [-4.156, -4.156, -1.348], [-8.311, -8.311, -1.348], [0.0, 0.0, -1.348], [-10.389, -4.156, 0.0], [-6.233, -4.156, 0.0], [-10.389, -8.311, 0.0], [-6.233, -8.311, 0.0], [-10.389, -6.233, 1.603], [-6.233, -6.233, 1.603], [-6.233, -2.078, 1.603], [-2.078, -2.078, 1.603], [-8.311, -6.233, 3.206], [-4.156, -6.233, 3.206], [-4.156, -2.078, 3.206], [-8.311, -2.078, 3.206], [-8.311, -4.156, 4.554], [-4.156, -4.156, 4.554], [-8.311, -8.311, 4.554], [0.0, 0.0, 4.554], [-10.381, -4.149, 5.957], [-6.238, -4.183, 5.895], [-10.382, -8.306, 5.918], [-6.243, -8.313, 5.869], [-6.328, -6.269, 7.486], [-6.23, -2.11, 7.482], [-1.926, -2.009, 7.52], [-10.434, -6.251, 7.572], [-4.088, -2.099, 9.0], [-4.28, -6.528, 9.068], [-8.322, -6.089, 9.193], [-8.215, -2.021, 9.208], [-4.116, -4.299, 10.062], [-8.337, -4.08, 10.666], [-7.785, -0.103, 10.821], [-4.922, -1.193, 11.189], [-6.008, -3.526, 11.462], [-10.935, -5.73, 11.539], [-8.234, -6.846, 11.566], [-1.828, -2.523, 11.893], [-5.839, -7.216, 12.289], [-10.245, -7.86, 12.879], [-3.863, -3.742, 12.921], [-9.437, -4.902, 13.343], [-6.815, -4.989, 13.323], [-3.315, -0.753, 13.334], [-8.763, -0.829, 13.385], [-5.988, -2.153, 13.728], [-3.91, -6.212, 13.824], [-8.375, -6.878, 13.992], [-2.059, -2.7, 14.026], [-3.855, -2.44, 14.846], [-10.056, -6.593, 14.847], [-6.162, -7.182, 15.027], [-8.183, -3.0, 15.003], [-5.44, -4.26, 15.459], [-7.493, -0.102, 15.467], [-4.77, -0.248, 15.481], [-2.68, -4.382, 15.513], [-1.968, -1.449, 15.909], [-8.194, -5.619, 15.926], [-6.326, -2.051, 16.091], [-4.282, -6.209, 16.126], [-8.081, -1.77, 16.996], [-6.01, -5.938, 17.006], [-4.158, -2.369, 17.221], [-10.391, -6.524, 17.229], [-6.934, -3.73, 17.625], [-4.859, -7.893, 17.649], [-7.595, -7.746, 17.645], [-9.662, -3.588, 17.65], [-6.197, -0.81, 18.068], [-4.129, -4.961, 18.073], [-8.516, -5.55, 18.277], [-2.28, -1.396, 18.274], [-10.254, -5.275, 19.185], [-4.016, -1.129, 19.184], [-6.336, -5.869, 19.388], [-8.403, -1.707, 19.388], [-9.095, -7.242, 19.806], [-2.857, -3.087, 19.8], [-5.624, -2.938, 19.813], [-11.824, -7.108, 19.812], [-8.374, -4.313, 20.225], [-2.124, -0.153, 20.239], [-6.518, -0.753, 20.452], [-4.46, -4.935, 20.402], [-8.248, -0.478, 21.387], [-6.193, -4.625, 21.389]]}}], "notes_on_the_results": {"notes": ["in cell 1 the two interfaces together are rich in the semiconductor's anions, as the search could choose among a face's endings and add atoms; a real contact with fewer to draw on could have another barrier", "the search could add or remove atoms at the chemical potentials given, as if from a reservoir, and the interface energy includes what that gained; had the two crystals been their only source, with pure elements left over or the alloy's proportions shifted, the same cells would give 2.03 J/m², or less if those elements reacted in turn", "along (001) this ordered alloy is a stack of pure planes, and the search tried only three of each face's four endings, so which parent compound's layer meets the contact, and a surplus of up to a plane, may come from that limit or from only a slight preference"]}, "run_times": ["structure search with the learned potential PET-MAD, 3 runs (136 to 215 atoms): 745 to 1,053 s each on 16 vCPUs (AMD EPYC).", "r²SCAN relaxation of a contact's cell in our DFT code (139 atoms): 132 s on 16 vCPUs (AMD EPYC).", "r²SCAN single point of a contact's cell in our DFT code (139 atoms): 79 s on 32 vCPUs (AMD EPYC).", "r²SCAN single point of the bulk semiconductor in our DFT code (4 atoms): 5 s on 16 vCPUs (AMD EPYC).", "r²SCAN single points of the bulk references in our DFT code, 5 runs (1 to 12 atoms): 4 to 13 s each on 8 vCPUs (AMD EPYC, Intel Xeon).", "r²SCAN single points of the bulk references in our DFT code, 2 runs (1 atoms): 5 to 8 s each on 16 vCPUs (AMD EPYC, Intel Xeon)."]}